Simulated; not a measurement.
{"formula": "Bi2Te3", "space_group": "R-3m", "property": "Bader charges", "method": {"name": "r²SCAN+rVV10, with Bader's analysis of the density", "program": "our DFT code", "known_error": "In our tests on over 100 crystals, our DFT code's and VASP's mean charges of an element differed by 0.01 e in the median, and by about 0.3 e at most, in perchlorates, where our DFT code's match a calculation with all the electrons."}, "notes": ["Sites are numbered by element in the order of the structure's list, and are given only where an element's atoms differ by 0.05 e or more.", "A Bader charge is not an oxidation state: in a salt it's usually smaller, and in an alloy it also counts how the atoms share the space.", "Our own script averages the atoms' charges, and gives any maximum of the density on a bond between two like atoms of a non-metal or metalloid to those atoms.", "The values leave out spin–orbit coupling.", "The remaining notes are on the crystal's structure and ground state.", "The ground state's two gaps alone don't show whether spin–orbit coupling has inverted the bands.", "Without spin–orbit coupling, the gap in r²SCAN+rVV10 of a compound of Pb, Bi or Po can be far wider than the real one, as it is in PbTe and Bi₂Te₃.", "With spin–orbit coupling a gap in r²SCAN+rVV10 is usually too narrow, unless the bands are inverted, so it needn't be nearer the real one than the gap without."], "caution": "The crystal's structure or ground state is in some doubt; see the notes after the results.", "structure": {"cell": {"a": 4.393, "c": 31.47}, "sites": [["Bi", "6c", 0, 0, 0.3982], ["Te", "3a", 0, 0, 0], ["Te", "6c", 0, 0, 0.2141]], "relaxed_in": "r²SCAN+rVV10", "starting_structure": "a measured one from the Crystallography Open Database"}, "values": {"mean_charges_e": {"Bi": 0.78, "Te": -0.52}, "charges_of_unlike_sites_e": {"Te1": -0.68, "Te2": -0.44}, "mean_basin_volumes_Å3": {"Bi": 27.2, "Te": 40.3}}, "ground_state": {"method": "r²SCAN+rVV10", "program": "our DFT code", "energy_above_hull_meV_per_atom": 0, "magnetic_order": "none"}, "notes_on_the_results": {"notes": ["The remaining notes are on the crystal's structure and ground state.", "Learned potentials relaxed some other structures of this formula and put them higher, and DFT didn't calculate them, so one may still be lower."]}, "run_times": {"this_property": ["Our DFT code, r²SCAN+rVV10 single point with Bader charges (5 atoms, 338 k-points): 8 s on 4 vCPUs (AMD EPYC)."]}}